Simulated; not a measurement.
{"formula": "FeSe2", "space_group": "Pa-3", "property": "dielectric response", "method": {"name": "r²SCAN perturbation theory, at 0 K", "program": "dft"}, "notes": ["In our tests on crystals that have gaps under 1.5 eV and no Pb or Bi, the electronic permittivity was up to 40% off.", "The indices and the reflectance, at normal incidence, hold well below the gap and above the vibrations, and the polarisability is by Clausius and Mossotti's relation.", "Tensors have x along a and y in the plane of a and b, and a Born tensor is that of the atom at its site's listed position, with a row for each direction of the field.", "The listed frequencies are harmonic, at Γ and transverse, with each degenerate set given once. Stability away from Γ wasn't calculated.", "The remaining notes are on the crystal's structure and ground state.", "A real form can lie above another if it is made at high pressure or temperature. DFT can also misrank two forms, as r²SCAN puts rutile above anatase, and hcp Co above bcc."], "caution": "Some of these results are doubtful; see the notes after them.", "values": {"static_permittivity": 21.9, "electronic_permittivity": 17.6, "ionic_permittivity": 4.29, "refractive_index": 4.19, "principal_refractive_indices": [4.194, 4.194, 4.194], "birefringence": 0.0, "reflectance_below_the_gap": 0.378, "electronic_polarisability_Å3_per_formula_unit": 9.71, "static_permittivity_tensor": [[21.9, 0, 0], [0, 21.9, 0], [0, 0, 21.9]], "electronic_permittivity_tensor": [[17.6, 0, 0], [0, 17.6, 0], [0, 0, 17.6]], "born_charges_e": [{"site": "Fe", "mean": -3.81, "tensor": [[-3.81, -0.76, -0.02], [-0.02, -3.81, -0.76], [-0.76, -0.02, -3.81]]}, {"site": "Se", "mean": 1.91, "tensor": [[1.91, 0.23, 0.1], [0.1, 1.91, 0.23], [0.23, 0.1, 1.91]]}], "infrared_active_frequencies_cm-1": [148, 213, 255, 277, 309], "permittivity_that_each_adds": [0.01, 0.4, 0.35, 0.29, 3.25], "other_optical_frequencies_cm-1": [152, 176, 196, 201, 219, 230, 248, 264, 276], "highest_polar_longitudinal_frequency_cm-1": 339}, "structure": {"cell": {"a": 5.771}, "sites": [["Fe", "4a", 0, 0, 0], ["Se", "8c", 0.3775, 0.3775, 0.3775]], "relaxed_in": "r²SCAN", "starting_structure": "a calculated one from the Materials Project"}, "ground_state": {"method": "r²SCAN", "program": "dft", "energy_above_hull_meV_per_atom": 52, "magnetic_order": "none"}, "notes_on_the_results": {"notes": ["The k-mesh may be coarse for the vibrations. It wasn't refined further, since a small error in their forces would change the static permittivity by under 4%.", "The least direct gap is only 0.47 eV in r²SCAN, whose gaps are usually too narrow, so the electronic permittivity and the figures that grow with it may be too large. In our tests r²SCAN's ε∞ was 7% above measurement in GaAs, but 29% in Cu₂O, whose band edge has d states.", "Of the 4.29 that the ions add to the mean permittivity, 3.25 comes from the vibration at 309 cm⁻¹ (kinetic energy 75% Fe and 25% Se), 0.40 from that at 213 cm⁻¹ (85% Se and 15% Fe) and 0.35 from that at 255 cm⁻¹ (75% Fe and 25% Se). The polar vibrations' mean frequency, weighted by what each adds and taken over inverse squares, is 287 cm⁻¹.", "The lowest optical vibration's kinetic energy is 82% Se and 18% Fe, and the highest one's 75% Fe and 25% Se.", "The structure's symmetry forbids piezoelectricity.", "The remaining notes are on the crystal's structure and ground state.", "Another structure of this formula, a measured one (COD 9017436) in space group Pnnm, lies 31 meV per atom below the crystal.", "In r²SCAN, a gap as narrow as this crystal's is often half the real one, or less."], "on_the_method": {"known_error": "In our tests against measurements, in r²SCAN, electronic permittivities over 5, in transition metals' compounds, were typically 16% too high (12 crystals), and static ones from 20 to 40 were 16% off (20, mostly measured at room temperature)."}}, "run_times": {"this_property": ["r²SCAN DFPT Γ-point phonons, permittivity and Born charges with their ground state (12 atoms, 250 k-points, further k-points of its own for the field's response): 2.2 min on 16 vCPUs (Intel Xeon)."]}}